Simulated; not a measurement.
{"material": "amorphous Si₁O₁.₇₁N₀.₁₉ on SiGe₃", "family": "amorphous insulators on silicon, germanium and other cubic channels", "design": {"channel": "SiGe3", "host": "Si", "guest": null, "share": 0.1, "nitrogen": 0.1}, "what": "one periodic stack of amorphous Si₁O₁.₇₁N₀.₁₉ and SiGe₃(001), with two interfaces", "formula": "Ge64N10O97Si72", "method": "A stack is periodic, with two abrupt interfaces on SiGe₃(001), and has no native oxide, interlayer, hydrogen or fixed charge. The insulator has just enough extra anions to take the electrons of the faces' cut bonds. The channel is an unstrained, ordered cell of eight atoms, and not a random alloy. The insulator was melted and quenched between the faces by the learned potential PET-MAD, with every mass set to 25 u, under restraints that keep the channel whole, its back bonds free of anions, the anions apart and the film unpolarised. Then r²SCAN relaxed it for up to about eight steps at one k-point, with the channel's inner planes held, and lined up the two sides by the potentials at their atoms. The insulator's edges are medians over 6 cells of the glass alone, which PET-MAD quenched and r²SCAN relaxed. They are from PBE0 with 1/ε∞ of exact exchange, in one snapshot of PET-MAD's zero-point and 300 K vibrations. The channel's edges are HSE06's at r²SCAN's lattice, with the valence edge raised as spin–orbit coupling raises r²SCAN's. The code is our DFT code, but for the channel's lattice and spin–orbit shift and the glass's ε∞, which are VASP's.", "check_against_measurements": {"summary": "This method failed its check, against internal photoemission from one group on 12 channels and photoemission from seven groups on silicon. Between channels, a change in the insulator's conduction edge over the channel's valence edge was 0.68 eV off (root mean square), where 0.5 was allowed and predicting no change gives 0.70. A change of insulator was 0.69 eV off for electrons, against 0.64, and 0.87 for holes, against 0.92. Without silica, both were about twice as far off as predicting no change. Against internal photoemission, the conduction edges of insulators other than silica lay 0.5 eV too low on silicon, on average, and 0.5 eV too high on germanium. Barriers for holes were 0.7 eV too high on average, and Al₂O₃'s and HfO₂'s on silicon 0.9 to 2.3 eV too high. Nine of the alloy channels weren't compared, SiGe among them. The channel's gap, which the barrier for electrons subtracts, is unchecked, as are the density, the permittivity and the bonds.", "properties": {}}, "caveats": ["The potential feels no long-range field, and it sets where the ions near the interface end up, and so the interface's dipole. Melting eight pairs again in r²SCAN moved their mean barriers by up to 0.7 eV, and the standard errors leave that out.", "A stack has a gap if r²SCAN gives it over 0.3 eV at its one k-point. The others are averaged in, and the mean is unsound if they are the majority.", "By our own rule, a cell is partly crystallised if its cations' strongest Bragg peak is over half a perfect crystal's. Glassy ones have 0.15 to 0.4 of it, and some lie between.", "The hybrid's gaps of these glasses can miss those of real films by about 2 eV either way. Silica's is 9.9 eV against a measured 8.9 (Afanas'ev and Stesmans, 2000)."], "this_stack": {"electron_barrier_ev": null, "hole_barrier_ev": null, "r2scan_gap_at_one_k_point_ev": 0.123}, "mean_of_all_stacks": {"electron_barrier_ev": null, "hole_barrier_ev": null, "percent_with_a_gap": 30.0}, "partly_crystallised": false, "strongest_bragg_peak_of_the_cations": 0.233, "mean_atom_of_the_channel_faces": {"bonds_to_insulator_anions": 1.938, "bonds_to_insulator_cations": 0.062, "bonds_along_the_face": 0.125, "share_with_under_four_bonds": 0.062}, "largest_force_left_ev_angstrom": 0.788, "quench_ps": 13.8, "structure_from_learned_potential": {"lattice_angstrom": [[11.229, 0.0, 0.0], [0.0, 11.229, 0.0], [0.0, 0.0, 32.611]], "sites_fractional": [["Ge", 0.0217, 0.9886, 0.4486], ["Ge", 0.2496, 0.2385, 0.4328], ["Ge", 0.9874, 0.476, 0.4152], ["Ge", 0.2691, 0.7704, 0.4278], ["Ge", 0.499, 0.9692, 0.4306], ["Ge", 0.7861, 0.279, 0.4443], ["Ge", 0.5102, 0.5288, 0.4372], ["Ge", 0.747, 0.7193, 0.4413], ["Ge", 0.3779, 0.1129, 0.3895], ["Ge", 0.3776, 0.6248, 0.3855], ["Ge", 0.8811, 0.1195, 0.395], ["Ge", 0.8623, 0.6224, 0.3843], ["Si", 0.1345, 0.3593, 0.3827], ["Si", 0.1236, 0.8816, 0.3885], ["Si", 0.6289, 0.3793, 0.3948], ["Si", 0.6478, 0.8674, 0.3907], ["Si", 0.248, 0.997, 0.3454], ["Si", 0.2517, 0.4979, 0.3447], ["Si", 0.7566, 0.0013, 0.348], ["Si", 0.7381, 0.4945, 0.3452], ["Ge", 0.9976, 0.24, 0.3451], ["Ge", 0.0008, 0.7528, 0.3463], ["Ge", 0.5037, 0.254, 0.3493], ["Ge", 0.5092, 0.7538, 0.3459], ["Ge", 0.1264, 0.1236, 0.3013], ["Ge", 0.3736, 0.3764, 0.3013], ["Ge", 0.1264, 0.6236, 0.3013], ["Ge", 0.3736, 0.8764, 0.3013], ["Ge", 0.6264, 0.1236, 0.3013], ["Ge", 0.8736, 0.3764, 0.3013], ["Ge", 0.6264, 0.6236, 0.3013], ["Ge", 0.8736, 0.8764, 0.3013], ["Ge", 0.0014, 0.9986, 0.2573], ["Ge", 0.2486, 0.2514, 0.2573], ["Ge", 0.0014, 0.4986, 0.2573], ["Ge", 0.2486, 0.7514, 0.2573], ["Ge", 0.5014, 0.9986, 0.2573], ["Ge", 0.7486, 0.2514, 0.2573], ["Ge", 0.5014, 0.4986, 0.2573], ["Ge", 0.7486, 0.7514, 0.2573], ["Ge", 0.3736, 0.1236, 0.2143], ["Ge", 0.3736, 0.6236, 0.2143], ["Ge", 0.8736, 0.1236, 0.2143], ["Ge", 0.8736, 0.6236, 0.2143], ["Si", 0.1264, 0.3764, 0.2142], ["Si", 0.1264, 0.8764, 0.2142], ["Si", 0.6264, 0.3764, 0.2142], ["Si", 0.6264, 0.8764, 0.2142], ["Si", 0.2486, 0.9986, 0.1722], ["Si", 0.2486, 0.4986, 0.1722], ["Si", 0.7486, 0.9986, 0.1722], ["Si", 0.7486, 0.4986, 0.1722], ["Ge", 0.0014, 0.2514, 0.1722], ["Ge", 0.0014, 0.7514, 0.1722], ["Ge", 0.5014, 0.2514, 0.1722], ["Ge", 0.5014, 0.7514, 0.1722], ["Ge", 0.1264, 0.1236, 0.1291], ["Ge", 0.3736, 0.3764, 0.1291], ["Ge", 0.1264, 0.6236, 0.1291], ["Ge", 0.3736, 0.8764, 0.1291], ["Ge", 0.6264, 0.1236, 0.1291], ["Ge", 0.8736, 0.3764, 0.1291], ["Ge", 0.6264, 0.6236, 0.1291], ["Ge", 0.8736, 0.8764, 0.1291], ["Ge", 0.0049, 0.999, 0.0872], ["Ge", 0.2513, 0.2545, 0.0852], ["Ge", 0.9953, 0.5056, 0.0853], ["Ge", 0.2492, 0.7491, 0.0846], ["Ge", 0.496, 0.0093, 0.0879], ["Ge", 0.7428, 0.2586, 0.0865], ["Ge", 0.5, 0.5021, 0.0812], ["Ge", 0.7407, 0.7577, 0.0877], ["Ge", 0.3757, 0.127, 0.0416], ["Ge", 0.3742, 0.6354, 0.036], ["Ge", 0.8753, 0.1309, 0.0509], ["Ge", 0.8709, 0.6446, 0.0455], ["Si", 0.1353, 0.391, 0.0461], ["Si", 0.1254, 0.8776, 0.0438], ["Si", 0.6326, 0.3791, 0.0391], ["Si", 0.6196, 0.8875, 0.0481], ["Si", 0.2807, 0.9657, 0.0072], ["Si", 0.2038, 0.5452, 0.0007], ["Si", 0.7698, 0.9894, 0.0127], ["Si", 0.7447, 0.5325, 0.0041], ["Ge", 0.0172, 0.2464, 0.0117], ["Ge", 0.9866, 0.7729, 0.9982], ["Ge", 0.5, 0.2528, 0.9955], ["Ge", 0.4538, 0.8337, 0.0052], ["Si", 0.9774, 0.8672, 0.9058], ["Si", 0.5005, 0.2716, 0.8954], ["O", 0.9966, 0.0289, 0.5897], ["O", 0.4533, 0.0142, 0.7408], ["O", 0.6415, 0.6141, 0.9818], ["O", 0.0672, 0.5095, 0.6654], ["O", 0.4799, 0.2185, 0.849], ["Si", 0.1282, 0.0745, 0.946], ["Si", 0.4728, 0.8974, 0.5171], ["N", 0.2474, 0.7044, 0.4784], ["Si", 0.9194, 0.9085, 0.5871], ["Si", 0.0817, 0.7458, 0.7439], ["O", 0.9281, 0.8608, 0.6351], ["O", 0.7584, 0.2566, 0.7877], ["Si", 0.2207, 0.4793, 0.5502], ["O", 0.6054, 0.8962, 0.7872], ["O", 0.6241, 0.6291, 0.4525], ["Si", 0.1277, 0.104, 0.5042], ["N", 0.3608, 0.325, 0.9088], ["O", 0.1497, 0.1862, 0.6301], ["O", 0.8233, 0.2551, 0.6314], ["O", 0.9696, 0.3101, 0.6919], ["Si", 0.3408, 0.977, 0.8604], ["N", 0.549, 0.2065, 0.9418], ["Si", 0.4965, 0.3136, 0.6627], ["O", 0.5083, 0.9073, 0.9592], ["Si", 0.6517, 0.9482, 0.5909], ["Si", 0.3693, 0.9328, 0.5801], ["O", 0.8355, 0.9002, 0.7674], ["Si", 0.5316, 0.5747, 0.6461], ["O", 0.2925, 0.1298, 0.6974], ["O", 0.0769, 0.4467, 0.7445], ["O", 0.5519, 0.69, 0.6756], ["Si", 0.9367, 0.7675, 0.5056], ["Si", 0.1297, 0.8404, 0.826], ["N", 0.1825, 0.4738, 0.4991], ["O", 0.4757, 0.7521, 0.5125], ["O", 0.9774, 0.9861, 0.7087], ["O", 0.6043, 0.4445, 0.7742], ["O", 0.3651, 0.2003, 0.7724], ["O", 0.7622, 0.1187, 0.9056], ["Si", 0.6609, 0.7846, 0.6701], ["O", 0.9682, 0.8232, 0.5502], ["O", 0.9987, 0.3256, 0.9657], ["O", 0.1697, 0.9954, 0.4724], ["O", 0.4713, 0.528, 0.9357], ["Si", 0.9619, 0.967, 0.7577], ["O", 0.6171, 0.9494, 0.8864], ["Si", 0.6996, 0.1812, 0.6265], ["O", 0.3341, 0.9252, 0.531], ["O", 0.2016, 0.3332, 0.6917], ["O", 0.8408, 0.8994, 0.8934], ["O", 0.4025, 0.5935, 0.6252], ["O", 0.0359, 0.993, 0.9215], ["O", 0.0187, 0.6478, 0.5074], ["Si", 0.6979, 0.175, 0.9442], ["Si", 0.3026, 0.6745, 0.6012], ["O", 0.9209, 0.5918, 0.6114], ["O", 0.9903, 0.773, 0.9434], ["O", 0.779, 0.0572, 0.833], ["Si", 0.2661, 0.2168, 0.8897], ["Si", 0.0259, 0.9015, 0.6694], ["O", 0.6795, 0.0918, 0.5901], ["O", 0.7734, 0.2942, 0.9541], ["O", 0.8441, 0.4661, 0.7592], ["Si", 0.6597, 0.4793, 0.8661], ["N", 0.2975, 0.6144, 0.5536], ["O", 0.6338, 0.8807, 0.6349], ["O", 0.2418, 0.503, 0.9544], ["O", 0.899, 0.3928, 0.4511], ["O", 0.5647, 0.7332, 0.9152], ["O", 0.3238, 0.375, 0.5426], ["O", 0.9209, 0.4155, 0.8981], ["O", 0.6574, 0.5656, 0.6187], ["O", 0.2207, 0.7254, 0.8215], ["O", 0.8125, 0.47, 0.6676], ["Si", 0.3739, 0.261, 0.8162], ["Si", 0.9777, 0.5104, 0.7721], ["Si", 0.75, 0.0005, 0.8773], ["O", 0.0552, 0.7813, 0.6972], ["Si", 0.5919, 0.6075, 0.9346], ["O", 0.4277, 0.0046, 0.8225], ["O", 0.1537, 0.1944, 0.9193], ["O", 0.8621, 0.8933, 0.9966], ["O", 0.7033, 0.0824, 0.9823], ["Si", 0.7947, 0.5831, 0.6376], ["O", 0.132, 0.9641, 0.6454], ["O", 0.9234, 0.2511, 0.8413], ["O", 0.3641, 0.3326, 0.4538], ["O", 0.3966, 0.8697, 0.8876], ["O", 0.9679, 0.8503, 0.4663], ["O", 0.1592, 0.1076, 0.5517], ["O", 0.3435, 0.8099, 0.6049], ["Si", 0.1316, 0.6047, 0.4802], ["Si", 0.4676, 0.935, 0.7813], ["O", 0.2084, 0.9508, 0.8442], ["O", 0.6902, 0.0741, 0.7457], ["O", 0.2958, 0.0328, 0.6032], ["O", 0.3795, 0.8261, 0.7761], ["O", 0.6719, 0.8551, 0.7125], ["O", 0.7456, 0.2846, 0.7087], ["O", 0.3691, 0.2835, 0.643], ["Si", 0.4918, 0.501, 0.7999], ["O", 0.6086, 0.3616, 0.8884], ["Si", 0.0793, 0.4014, 0.6971], ["O", 0.086, 0.5908, 0.4336], ["O", 0.3898, 0.8627, 0.4425], ["N", 0.4293, 0.5268, 0.487], ["Si", 0.3078, 0.705, 0.7811], ["O", 0.5158, 0.4536, 0.6734], ["O", 0.5966, 0.2811, 0.6292], ["O", 0.0884, 0.1165, 0.992], ["O", 0.411, 0.6055, 0.7818], ["O", 0.0381, 0.8161, 0.8642], ["O", 0.3936, 0.3709, 0.9893], ["N", 0.5211, 0.9316, 0.5665], ["O", 0.9884, 0.6516, 0.7647], ["O", 0.9852, 0.0933, 0.4905], ["N", 0.7708, 0.4434, 0.835], ["O", 0.7787, 0.9011, 0.5746], ["Si", 0.3651, 0.4332, 0.9448], ["O", 0.2479, 0.2435, 0.8414], ["Si", 0.7396, 0.4009, 0.7849], ["Si", 0.839, 0.3309, 0.6735], ["O", 0.3356, 0.0888, 0.892], ["O", 0.9995, 0.4712, 0.8204], ["Si", 0.3271, 0.4134, 0.493], ["O", 0.8466, 0.4984, 0.9709], ["O", 0.3956, 0.4007, 0.8107], ["O", 0.1184, 0.4678, 0.5853], ["O", 0.5418, 0.98, 0.4836], ["Si", 0.249, 0.2262, 0.6623], ["Si", 0.064, 0.5623, 0.6191], ["O", 0.9504, 0.0961, 0.7812], ["Si", 0.7028, 0.9304, 0.752], ["Si", 0.6604, 0.1674, 0.7093], ["O", 0.1018, 0.6415, 0.0014], ["O", 0.1862, 0.2218, 0.4821], ["Si", 0.8842, 0.3829, 0.9442], ["O", 0.2433, 0.9934, 0.9597], ["O", 0.1659, 0.6661, 0.6198], ["O", 0.7985, 0.7329, 0.4934], ["Si", 0.8517, 0.1638, 0.8092], ["N", 0.5173, 0.2238, 0.7068], ["O", 0.6906, 0.0975, 0.6675], ["O", 0.2139, 0.6854, 0.7446], ["Si", 0.4032, 0.1439, 0.728], ["Si", 0.9092, 0.3943, 0.849], ["O", 0.7797, 0.7032, 0.6646], ["Si", 0.1433, 0.0611, 0.6022], ["O", 0.5531, 0.5478, 0.8424], ["Si", 0.3683, 0.6565, 0.5079], ["Si", 0.5225, 0.8683, 0.9115], ["N", 0.07, 0.8694, 0.7777], ["O", 0.6976, 0.5556, 0.9062]]}, "structure_after_r2scan": {"lattice_angstrom": [[11.229, 0.0, 0.0], [0.0, 11.229, 0.0], [0.0, 0.0, 32.611]], "sites_fractional": [["Ge", 0.0543, 0.9542, 0.4498], ["Ge", 0.2467, 0.239, 0.4296], ["Ge", 0.9887, 0.4703, 0.415], ["Ge", 0.2665, 0.7523, 0.4246], ["Ge", 0.4896, 0.9654, 0.4278], ["Ge", 0.7974, 0.2749, 0.4574], ["Ge", 0.5156, 0.516, 0.4342], ["Ge", 0.7472, 0.7186, 0.4371], ["Ge", 0.3744, 0.1122, 0.3881], ["Ge", 0.3781, 0.6115, 0.3828], ["Ge", 0.852, 0.1448, 0.3904], ["Ge", 0.8631, 0.6146, 0.3835], ["Si", 0.133, 0.3565, 0.3806], ["Si", 0.1236, 0.8726, 0.3853], ["Si", 0.6434, 0.357, 0.3935], ["Si", 0.6456, 0.8696, 0.3898], ["Si", 0.2468, 0.9966, 0.3445], ["Si", 0.2476, 0.4939, 0.3429], ["Si", 0.7539, 0.0002, 0.3463], ["Si", 0.7361, 0.4903, 0.3445], ["Ge", 0.9939, 0.2399, 0.3439], ["Ge", 0.9951, 0.7477, 0.3451], ["Ge", 0.5026, 0.2516, 0.3479], ["Ge", 0.5075, 0.7515, 0.346], ["Ge", 0.1264, 0.1236, 0.3013], ["Ge", 0.3736, 0.3764, 0.3013], ["Ge", 0.1264, 0.6236, 0.3013], ["Ge", 0.3736, 0.8764, 0.3013], ["Ge", 0.6264, 0.1236, 0.3013], ["Ge", 0.8736, 0.3764, 0.3013], ["Ge", 0.6264, 0.6236, 0.3013], ["Ge", 0.8736, 0.8764, 0.3013], ["Ge", 0.0014, 0.9986, 0.2573], ["Ge", 0.2486, 0.2514, 0.2573], ["Ge", 0.0014, 0.4986, 0.2573], ["Ge", 0.2486, 0.7514, 0.2573], ["Ge", 0.5014, 0.9986, 0.2573], ["Ge", 0.7486, 0.2514, 0.2573], ["Ge", 0.5014, 0.4986, 0.2573], ["Ge", 0.7486, 0.7514, 0.2573], ["Ge", 0.3736, 0.1236, 0.2143], ["Ge", 0.3736, 0.6236, 0.2143], ["Ge", 0.8736, 0.1236, 0.2143], ["Ge", 0.8736, 0.6236, 0.2143], ["Si", 0.1264, 0.3764, 0.2142], ["Si", 0.1264, 0.8764, 0.2142], ["Si", 0.6264, 0.3764, 0.2142], ["Si", 0.6264, 0.8764, 0.2142], ["Si", 0.2486, 0.9986, 0.1722], ["Si", 0.2486, 0.4986, 0.1722], ["Si", 0.7486, 0.9986, 0.1722], ["Si", 0.7486, 0.4986, 0.1722], ["Ge", 0.0014, 0.2514, 0.1722], ["Ge", 0.0014, 0.7514, 0.1722], ["Ge", 0.5014, 0.2514, 0.1722], ["Ge", 0.5014, 0.7514, 0.1722], ["Ge", 0.1264, 0.1236, 0.1291], ["Ge", 0.3736, 0.3764, 0.1291], ["Ge", 0.1264, 0.6236, 0.1291], ["Ge", 0.3736, 0.8764, 0.1291], ["Ge", 0.6264, 0.1236, 0.1291], ["Ge", 0.8736, 0.3764, 0.1291], ["Ge", 0.6264, 0.6236, 0.1291], ["Ge", 0.8736, 0.8764, 0.1291], ["Ge", 0.0018, 0.0014, 0.086], ["Ge", 0.2522, 0.2544, 0.0848], ["Ge", 0.9961, 0.5029, 0.084], ["Ge", 0.2449, 0.7512, 0.0836], ["Ge", 0.4986, 0.0055, 0.0877], ["Ge", 0.7407, 0.2602, 0.0855], ["Ge", 0.496, 0.5028, 0.0805], ["Ge", 0.743, 0.7543, 0.0867], ["Ge", 0.3743, 0.1209, 0.0418], ["Ge", 0.369, 0.6346, 0.0348], ["Ge", 0.8687, 0.1291, 0.0481], ["Ge", 0.8697, 0.638, 0.0422], ["Si", 0.1343, 0.3856, 0.0436], ["Si", 0.1202, 0.8778, 0.0413], ["Si", 0.6249, 0.3772, 0.037], ["Si", 0.62, 0.8815, 0.0466], ["Si", 0.279, 0.965, 0.0054], ["Si", 0.2009, 0.5409, 0.9978], ["Si", 0.7679, 0.9824, 0.0092], ["Si", 0.7362, 0.5282, 0.0009], ["Ge", 0.0137, 0.242, 0.0085], ["Ge", 0.985, 0.7688, 0.9941], ["Ge", 0.4923, 0.2443, 0.9934], ["Ge", 0.4524, 0.8299, 0.0033], ["Si", 0.9781, 0.8577, 0.9013], ["Si", 0.4919, 0.2645, 0.8921], ["O", 0.0024, 0.0142, 0.5817], ["O", 0.4555, 0.9998, 0.7373], ["O", 0.637, 0.6139, 0.9782], ["O", 0.0743, 0.4867, 0.6635], ["O", 0.4695, 0.2132, 0.845], ["Si", 0.1238, 0.0692, 0.9419], ["Si", 0.468, 0.8873, 0.5163], ["N", 0.2489, 0.6948, 0.4761], ["Si", 0.9182, 0.8984, 0.5829], ["Si", 0.0755, 0.7322, 0.7391], ["O", 0.9191, 0.8595, 0.6313], ["O", 0.7472, 0.2431, 0.7844], ["Si", 0.2285, 0.4673, 0.5487], ["O", 0.5996, 0.8734, 0.782], ["O", 0.6214, 0.6291, 0.4419], ["Si", 0.1331, 0.0968, 0.5016], ["N", 0.3517, 0.3184, 0.9039], ["O", 0.1523, 0.177, 0.6267], ["O", 0.8192, 0.2438, 0.6281], ["O", 0.971, 0.2892, 0.6881], ["Si", 0.3337, 0.9674, 0.8558], ["N", 0.5399, 0.2013, 0.9392], ["Si", 0.4953, 0.3017, 0.6615], ["O", 0.5083, 0.8912, 0.9554], ["Si", 0.6546, 0.9398, 0.587], ["Si", 0.3695, 0.9144, 0.5801], ["O", 0.8314, 0.8813, 0.764], ["Si", 0.5408, 0.558, 0.643], ["O", 0.2972, 0.1093, 0.6922], ["O", 0.0719, 0.4275, 0.7431], ["O", 0.5568, 0.6782, 0.6699], ["Si", 0.9398, 0.7461, 0.5043], ["Si", 0.1255, 0.8261, 0.8211], ["N", 0.1916, 0.4622, 0.497], ["O", 0.479, 0.7456, 0.5051], ["O", 0.9685, 0.976, 0.7058], ["O", 0.6001, 0.4347, 0.7687], ["O", 0.3545, 0.1805, 0.7693], ["O", 0.7314, 0.1042, 0.8993], ["Si", 0.6668, 0.7717, 0.6658], ["O", 0.967, 0.8035, 0.5484], ["O", 0.9958, 0.332, 0.9646], ["O", 0.1947, 0.9871, 0.4735], ["O", 0.4743, 0.4955, 0.9383], ["Si", 0.9551, 0.9536, 0.7552], ["O", 0.6148, 0.9104, 0.881], ["Si", 0.6949, 0.1705, 0.6242], ["O", 0.3293, 0.8981, 0.5315], ["O", 0.2012, 0.3108, 0.6925], ["O", 0.8426, 0.8962, 0.8903], ["O", 0.4139, 0.5719, 0.6197], ["O", 0.0484, 0.9785, 0.9146], ["O", 0.0178, 0.624, 0.5058], ["Si", 0.6869, 0.1621, 0.9408], ["Si", 0.3112, 0.6577, 0.6003], ["O", 0.9298, 0.5758, 0.6095], ["O", 0.9883, 0.7643, 0.9391], ["O", 0.7669, 0.0394, 0.8286], ["Si", 0.256, 0.2113, 0.8849], ["Si", 0.0176, 0.894, 0.6669], ["O", 0.6776, 0.0838, 0.5865], ["O", 0.7767, 0.2713, 0.9498], ["O", 0.8398, 0.4487, 0.7557], ["Si", 0.6497, 0.4695, 0.8624], ["N", 0.3013, 0.6063, 0.5509], ["O", 0.644, 0.8649, 0.6292], ["O", 0.2385, 0.4977, 0.9516], ["O", 0.9158, 0.385, 0.4524], ["O", 0.5229, 0.7062, 0.9121], ["O", 0.3337, 0.3649, 0.5404], ["O", 0.9123, 0.4028, 0.8951], ["O", 0.6668, 0.5474, 0.6156], ["O", 0.2138, 0.7093, 0.8156], ["O", 0.8198, 0.4552, 0.6659], ["Si", 0.3638, 0.2517, 0.8116], ["Si", 0.972, 0.4947, 0.7696], ["Si", 0.7389, 0.9823, 0.8734], ["O", 0.0467, 0.7703, 0.6924], ["Si", 0.5795, 0.5922, 0.9327], ["O", 0.4278, 0.9896, 0.8193], ["O", 0.1442, 0.1899, 0.915], ["O", 0.8598, 0.8882, 0.9911], ["O", 0.6956, 0.067, 0.9777], ["Si", 0.8025, 0.5671, 0.6358], ["O", 0.1231, 0.9565, 0.6422], ["O", 0.9103, 0.2381, 0.8382], ["O", 0.3671, 0.3197, 0.4526], ["O", 0.3847, 0.8633, 0.8849], ["O", 0.9886, 0.8203, 0.4647], ["O", 0.162, 0.1103, 0.5486], ["O", 0.3526, 0.7928, 0.6058], ["Si", 0.1355, 0.5917, 0.4794], ["Si", 0.4635, 0.9191, 0.7779], ["O", 0.2055, 0.9379, 0.8366], ["O", 0.69, 0.0573, 0.7424], ["O", 0.2914, 0.0163, 0.5998], ["O", 0.369, 0.8164, 0.7708], ["O", 0.6738, 0.8453, 0.7072], ["O", 0.7443, 0.2683, 0.7051], ["O", 0.3664, 0.2774, 0.6415], ["Si", 0.4853, 0.4889, 0.7939], ["O", 0.6041, 0.3489, 0.8841], ["Si", 0.0792, 0.3802, 0.6966], ["O", 0.0934, 0.5806, 0.4319], ["O", 0.391, 0.8463, 0.4268], ["N", 0.4333, 0.5197, 0.4832], ["Si", 0.3018, 0.6923, 0.7755], ["O", 0.522, 0.4409, 0.6715], ["O", 0.59, 0.2678, 0.626], ["O", 0.0628, 0.1071, 0.9849], ["O", 0.4079, 0.5956, 0.7749], ["O", 0.0335, 0.8033, 0.8591], ["O", 0.369, 0.3435, 0.9867], ["N", 0.5201, 0.9221, 0.5639], ["O", 0.9844, 0.6344, 0.759], ["O", 0.9944, 0.0655, 0.4838], ["N", 0.7623, 0.4345, 0.8313], ["O", 0.7801, 0.8996, 0.5666], ["Si", 0.3548, 0.4159, 0.9436], ["O", 0.2371, 0.2404, 0.8366], ["Si", 0.7326, 0.3884, 0.7818], ["Si", 0.8397, 0.3146, 0.6713], ["O", 0.3223, 0.0819, 0.8856], ["O", 0.9916, 0.4571, 0.8178], ["Si", 0.3358, 0.404, 0.4915], ["O", 0.8267, 0.4876, 0.9652], ["O", 0.3869, 0.3881, 0.8005], ["O", 0.1257, 0.4533, 0.5829], ["O", 0.5198, 0.9754, 0.481], ["Si", 0.2499, 0.2119, 0.6606], ["Si", 0.0718, 0.5443, 0.6185], ["O", 0.9393, 0.0827, 0.7782], ["Si", 0.6994, 0.9135, 0.7488], ["Si", 0.6577, 0.1521, 0.707], ["O", 0.0995, 0.638, 0.9964], ["O", 0.1707, 0.2162, 0.4756], ["Si", 0.8768, 0.372, 0.9415], ["O", 0.245, 0.0021, 0.9583], ["O", 0.1751, 0.6469, 0.6189], ["O", 0.8017, 0.7218, 0.4887], ["Si", 0.8394, 0.1494, 0.8066], ["N", 0.5152, 0.21, 0.7045], ["O", 0.6846, 0.0843, 0.6642], ["O", 0.209, 0.6741, 0.7382], ["Si", 0.4014, 0.1281, 0.7256], ["Si", 0.8989, 0.3818, 0.8464], ["O", 0.7857, 0.6899, 0.6609], ["Si", 0.1423, 0.0515, 0.5996], ["O", 0.5411, 0.5315, 0.8375], ["Si", 0.3715, 0.6485, 0.5055], ["Si", 0.5106, 0.8477, 0.9081], ["N", 0.0651, 0.8554, 0.7728], ["O", 0.6834, 0.5514, 0.9014]]}, "definitions": "The barrier for holes is the channel's valence edge less the insulator's, and that for electrons is the insulator's conduction edge less the channel's. By our own rule, the glass's valence edge passes over one filled level for every 20 anions, which in oxides usually puts it 0.2 to 0.7 eV under the highest, and with nitrogen can put it further. Its conduction edge passes over up to as many empty levels that are spread over fewer than ten atoms.", "notes_on_the_results": {"why_null": "Most of this design's stacks have no gap, so charge can cross their interfaces and pin the line-up. The mean barriers are left null, as are those of each stack with no gap."}, "run_times": ["r²SCAN and HSE06 on the channel's crystal in our DFT code (8 atoms): 227 s on 16 vCPUs (AMD EPYC).", "melt, quench and vibrations of the glass with PET-MAD, 6 runs (119 atoms): 1,652 to 2,579 s each on 4 vCPUs (AMD EPYC).", "r²SCAN relaxation of the glass in our DFT code, 6 runs (119 atoms): 101 to 241 s each on 16 vCPUs (AMD EPYC, Intel Xeon).", "levels of the glass in our DFT code, once with HSE06 and twice with dielectric-dependent PBE0, 6 runs (119 atoms): 208 to 285 s each on 16 vCPUs (AMD EPYC).", "melt and quench of the insulator on the channel with PET-MAD, 10 runs (243 atoms): 519 to 1,297 s each on 16 vCPUs (AMD EPYC, Intel Xeon).", "r²SCAN relaxation of the stack in our DFT code, 10 runs (243 atoms): 213 to 541 s each on 16 vCPUs (AMD EPYC, Intel Xeon)."]}